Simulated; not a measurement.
{"material": "amorphous In₅₅Ge₂₁Sn₁₄W₁₀ oxide", "nominal_atomic_percent": {"Ge": 7.43, "In": 19.47, "O": 64.6, "Sn": 4.96, "W": 3.54}, "how_its_cells_were_made": "The learned potential PET-MAD-S 1.6 cooled 6 melts of about 101 atoms (starting temperature 3000 to 3800 K) at 67 to 83 K/ps, with its pressure corrected to DFT's, to 45% of their starting temperature, and then to 300 K in a few ps. VASP, in r²SCAN+rVV10 without spin, then relaxed each glass's atoms and volume at 0 K. Springs kept the hot anions from pairing. So fast a quench leaves more disorder than a real glass has, and the composition may really crystallise or unmix.", "cell": "Number 5 of 6. One cell's values scatter about the glass's.", "atoms_in_the_cell": {"Ge": 7, "In": 20, "O": 66, "Sn": 5, "W": 4}, "structure": {"method": "A learned potential's quench, last relaxed in r²SCAN+rVV10 by our DFT code.", "cubic_cell_side_angstrom": 11.083, "positions_angstrom": {"Ge": [[8.81, 4.49, 5.81], [10.21, 7.01, 6.97], [5.15, 5.74, 5.68], [8.69, 0.88, 3.45], [1.61, 4.93, 2.63], [8.71, 7.68, 4.07], [7.52, 10.02, 1.16]], "In": [[0.31, 3.78, 7.46], [2.85, 7.19, 4.33], [3.19, 6.11, 8.29], [0.05, 9.54, 4.76], [3.27, 3.21, 5.13], [9.45, 0.92, 6.6], [4.85, 9.14, 9.11], [0.35, 5.97, 9.95], [7.03, 5.19, 3.19], [5.72, 8.53, 3.37], [1.73, 9.01, 7.35], [8.52, 3.55, 9.16], [10.57, 8.78, 1.12], [5.44, 4.98, 10.69], [9.14, 10.97, 9.59], [7.52, 8.86, 6.88], [6.23, 2.19, 4.73], [1.82, 3.11, 10.37], [8.28, 6.74, 0.58], [1.72, 10.63, 10.82]], "O": [[1.78, 2.67, 6.4], [8.49, 6.01, 4.68], [6.6, 8.17, 8.86], [5.17, 1.45, 0.82], [7.55, 7.29, 2.59], [0.28, 4.18, 0.14], [9.74, 8.22, 5.73], [11.06, 4.51, 2.97], [0.81, 2.06, 8.84], [1.55, 8.96, 0.97], [8.5, 4.98, 1.74], [3.73, 8.12, 2.6], [1.3, 10.5, 3.29], [3.95, 3.5, 10.65], [5.28, 0.04, 9.55], [5.34, 6.22, 3.97], [5.99, 4.01, 1.45], [2.51, 4.99, 4.13], [1.76, 2.13, 3.75], [9.82, 3.01, 6.18], [9.99, 1.99, 2.59], [4.56, 2.73, 3.54], [3.77, 1.95, 8.28], [1.86, 6.6, 2.14], [10.13, 4.79, 8.82], [8.48, 8.83, 0.29], [3.5, 6.15, 6.18], [4.6, 1.35, 5.79], [3.42, 8.11, 8.11], [6.29, 6.8, 6.47], [2.27, 6.69, 10.55], [10.44, 5.44, 6.22], [10.28, 0.36, 4.25], [2.84, 10.7, 6.24], [5.96, 9.51, 1.56], [7.46, 5.5, 10.13], [5.15, 4.0, 5.83], [7.66, 0.3, 0.02], [3.0, 1.25, 10.69], [7.78, 4.55, 7.34], [6.29, 2.69, 9.88], [7.67, 3.73, 4.6], [7.43, 8.73, 4.74], [7.33, 1.82, 2.7], [8.8, 2.84, 0.1], [0.28, 10.94, 6.68], [8.7, 7.22, 7.85], [3.73, 9.07, 10.91], [8.99, 1.67, 8.53], [10.31, 6.89, 0.29], [4.24, 8.77, 5.07], [7.93, 0.93, 5.08], [1.41, 8.17, 5.46], [1.02, 1.15, 1.21], [4.62, 6.61, 0.63], [2.41, 3.76, 1.56], [0.44, 7.4, 8.08], [8.64, 10.49, 2.46], [2.13, 10.5, 8.78], [8.75, 10.28, 7.68], [5.52, 10.77, 4.09], [5.12, 5.5, 8.73], [1.79, 4.71, 8.77], [5.72, 10.09, 7.0], [10.14, 8.31, 3.19], [10.71, 10.32, 10.71]], "Sn": [[10.0, 3.75, 1.48], [7.07, 2.14, 0.75], [6.97, 6.25, 8.27], [1.86, 0.98, 7.49], [4.2, 2.97, 1.66]], "W": [[4.63, 1.66, 9.79], [4.62, 10.53, 5.62], [3.12, 7.66, 0.84], [0.66, 1.05, 2.96]]}}, "density": {"method": "The volume that VASP's r²SCAN+rVV10 gave after the learned potential's quench.", "known_error": "It was 4% from the measured density (root mean square) in 45 oxide glasses and dense films.", "g_per_cm3": 6.33}, "thermal_conductivity": {"method": "Calculated by the harmonic theory of Allen and Feldman, in r²SCAN+rVV10 without spin, by our plane-wave PAW DFT code. That relaxed the cell's atoms again at its volume, to 0.003 eV/Å, and found its force constants by perturbation theory, at 500 eV and Γ. They were interpolated to 4×4×4 wavevectors, with the long-ranged forces of the Born charges. A mode's diffusivity sums its couplings to the others by the heat flux, and we gave that sum's delta function a Gaussian's standard deviation of 1 meV, which is four spacings of the lower half of the modes. The modes have Bose–Einstein statistics, and the structure is frozen at every temperature. Anharmonicity, the long free paths of sound waves, any electrons' heat and a film's interfaces are left out.", "known_error": "It usually reads low, and it failed its check on films. For about 55 bulk oxide glasses at room temperature, it gave a median 0.8 of the measured value, and 0.65 to 1.1 for eight in ten. About a quarter of those were measured as diffusivities, which we multiplied by our own heat capacities. For 19 oxide and nitride films the median was 0.8 too, but that range was 0.5 to 1.6, and it predicted the changes between one laboratory's films no better than assuming none. In–Zn and In–Ga–Zn oxides read 0.45 to 0.75, and no oxide of Hf or Zr could be checked. Other temperatures are nearly unchecked, and the cold values can be much lower still, as Si₃N₄'s was at 100 K.", "at_300_k_w_per_m_k": 0.67, "along_x_y_and_z_at_300_k_w_per_m_k": [0.668, 0.666, 0.674], "by_temperature_w_per_m_k": {"100 K": 0.392, "150 K": 0.503, "200 K": 0.578, "250 K": 0.632, "300 K": 0.67, "400 K": 0.717, "500 K": 0.744, "600 K": 0.76}}, "dielectric_response": {"method": "Perturbation theory in r²SCAN+rVV10 by our DFT code, on a shifted 2×2×2 mesh, with the ions' part from the harmonic modes at Γ. One soft mode can dominate that part in a cell.", "known_error": "These weren't themselves checked against measurements. In 356 oxide cells both constants were a median 2% above those of a method in VASP, whose static constant erred by about 25% against measured oxides. That one was 1.6 to 1.8 times too high for five of nine films with much La or Zr, and only 0.4 to 0.6 of the four highest measured constants, those of Nb₂O₅, SrTa₂O₆, LaLuO₃ and a bismuth borate.", "electronic_dielectric_constant": 4.05, "static_dielectric_constant": 17.8, "mean_born_charges_e": {"Ge": 3.54, "In": 3.43, "O": -2.05, "Sn": 3.95, "W": 5.6}}, "run_times": ["r²SCAN+rVV10 relaxation, perturbation theory with a field and Allen–Feldman sums in our DFT code (102 atoms): 612 s on 16 vCPUs (AMD EPYC)."]}